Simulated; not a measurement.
{"material": "amorphous Sr₀.₆Si₀.₄O₁.₀₂N₀.₂₅ on GaN", "family": "amorphous insulators on GaN and silicon carbide", "design": {"channel": "GaN", "host": "Sr", "guest": "Si", "share": 0.4, "nitrogen": 0.2}, "what": "one cell of amorphous Sr₀.₆Si₀.₄O₁.₀₂N₀.₂₅", "formula": "Sr29N12O49Si19", "method": "Quenched from the melt with the learned potential PET-MAD, which also gave the vibrations, and relaxed with its cell in r²SCAN (our DFT code). The gap with vibrations is from one snapshot, so its difference from the gap at rest is noisy. A gap is at Γ. It passes over one filled level for every 20 anions, and up to as many empty ones that are spread over fewer than ten atoms. The optical permittivity is from r²SCAN in VASP.", "check_against_measurements": {"summary": "Barriers for holes were compared with 18 photoemission values from three groups, mostly of simple oxides on GaN. A change of insulator within one group's values was 0.63 eV off, against 1.03 eV for predicting no change, but among the metal oxides alone it was hardly better than predicting no change. Barriers for electrons failed the same check (1.6 eV off, no better than no change), and oxynitrides, the interface's own dipole and the other properties are unchecked.", "properties": {"barrier for holes": {"bar": "missed, with an error in a change of 0.63 eV, where 0.5 was allowed and predicting no change gives 1.03", "least_change_taken_as_resolved": "0.65 eV"}}, "failed": {"barrier for electrons": "an error in a change of 1.63 eV, against a bar of 0.50 and 1.60 for predicting no change"}}, "known_limit": "Against 12 measured cases on GaN and SiC, ten of this method's conduction edges were within about 0.8 eV, as often high as low. MgO's was about 3 eV too low, and that of an oxide of Al and Ti 1.5 eV too high. So a change in the barrier for electrons between insulators was no better than predicting none.", "caveats": ["By our own rule, a cell is partly crystallised if its cations' strongest Bragg peak is over half a perfect crystal's. Glassy ones have 0.15 to 0.4 of it, and some lie between.", "The hybrid's gaps of these glasses can miss those of real films by about 2 eV either way. Silica's is 9.9 eV against a measured 8.9 (Afanas'ev and Stesmans, 2000), and MgO's barriers on GaN are 2.3 eV for holes and 0.1 for electrons, against a measured 1.2 and 2.8 (Supardan and colleagues, 2019)."], "quench_ps": 13.8, "partly_crystallised": false, "density_g_cm3": 3.804, "optical_permittivity_zz": 3.049, "gap_ev": {"r2scan": 2.571, "hse06": 3.378, "dielectric_dependent_pbe0": 4.705, "dielectric_dependent_pbe0_with_vibrations": 4.697}, "cations": {"Si": {"anions_around": 3.947, "median_bond_angstrom": 1.659}, "Sr": {"anions_around": 6.103, "median_bond_angstrom": 2.585}}, "largest_force_left_ev_angstrom": 0.05, "structure_from_learned_potential": {"lattice_angstrom": [[12.062, 0.0, 0.0], [0.0, 12.062, 0.0], [0.0, 0.0, 12.062]], "sites_fractional": [["Sr", 0.2685, 0.6536, 0.6712], ["O", 0.8623, 0.7312, 0.5891], ["N", 0.948, 0.0122, 0.5449], ["Sr", 0.1467, 0.0922, 0.8595], ["Si", 0.9978, 0.9172, 0.9932], ["Sr", 0.641, 0.5126, 0.504], ["O", 0.0214, 0.2489, 0.8038], ["Sr", 0.4928, 0.2094, 0.7848], ["Si", 0.6259, 0.166, 0.0766], ["O", 0.0127, 0.7617, 0.3726], ["Si", 0.0462, 0.3422, 0.8955], ["N", 0.8064, 0.5473, 0.3452], ["Sr", 0.2514, 0.4923, 0.1309], ["Si", 0.141, 0.7157, 0.3683], ["Si", 0.509, 0.7483, 0.5263], ["Si", 0.2267, 0.985, 0.0875], ["Sr", 0.3474, 0.2135, 0.0801], ["Sr", 0.9374, 0.8961, 0.7269], ["Si", 0.3555, 0.4031, 0.6219], ["O", 0.0913, 0.0065, 0.0523], ["O", 0.1907, 0.7909, 0.2606], ["O", 0.0686, 0.1972, 0.4798], ["O", 0.5281, 0.1563, 0.9801], ["Sr", 0.343, 0.8988, 0.3489], ["O", 0.428, 0.4273, 0.2315], ["O", 0.2226, 0.7338, 0.4738], ["Si", 0.0573, 0.3228, 0.1443], ["O", 0.1316, 0.077, 0.6599], ["O", 0.3619, 0.4098, 0.9807], ["N", 0.2546, 0.8458, 0.0421], ["N", 0.66, 0.0481, 0.1455], ["O", 0.7286, 0.9724, 0.4772], ["O", 0.9579, 0.4199, 0.5751], ["O", 0.6484, 0.7579, 0.5475], ["Sr", 0.9637, 0.5863, 0.4847], ["O", 0.1376, 0.5848, 0.3393], ["Sr", 0.0517, 0.9523, 0.2814], ["N", 0.4668, 0.4189, 0.5363], ["O", 0.706, 0.1502, 0.7031], ["Si", 0.5094, 0.3302, 0.28], ["O", 0.291, 0.0544, 0.9917], ["Sr", 0.6056, 0.0911, 0.3453], ["N", 0.4398, 0.2439, 0.371], ["Sr", 0.6197, 0.9608, 0.6484], ["Sr", 0.3409, 0.5433, 0.3976], ["Sr", 0.8268, 0.1663, 0.8646], ["N", 0.368, 0.4334, 0.7571], ["Sr", 0.0468, 0.6153, 0.9261], ["O", 0.188, 0.3087, 0.1783], ["Si", 0.2054, 0.8126, 0.9011], ["O", 0.2715, 0.8914, 0.8126], ["O", 0.9504, 0.8604, 0.1091], ["Si", 0.6955, 0.222, 0.591], ["O", 0.713, 0.828, 0.2086], ["O", 0.8707, 0.051, 0.3336], ["Sr", 0.9613, 0.6462, 0.187], ["N", 0.7343, 0.2444, 0.04], ["O", 0.5638, 0.1978, 0.5502], ["O", 0.2324, 0.685, 0.8635], ["O", 0.5225, 0.9145, 0.2642], ["N", 0.2487, 0.0292, 0.2154], ["O", 0.3469, 0.6729, 0.1765], ["Si", 0.6164, 0.9167, 0.1649], ["O", 0.1438, 0.6565, 0.0947], ["O", 0.4678, 0.0264, 0.747], ["O", 0.0216, 0.4513, 0.1309], ["Sr", 0.1105, 0.3134, 0.634], ["O", 0.1726, 0.0085, 0.4566], ["Si", 0.461, 0.2807, 0.503], ["Sr", 0.8664, 0.1027, 0.1341], ["Sr", 0.5423, 0.6946, 0.2049], ["Sr", 0.3121, 0.9777, 0.6398], ["N", 0.0656, 0.8346, 0.897], ["O", 0.0463, 0.2726, 0.0127], ["Si", 0.7093, 0.4828, 0.2732], ["Sr", 0.7968, 0.8056, 0.3891], ["O", 0.572, 0.8503, 0.0536], ["Si", 0.8406, 0.048, 0.465], ["O", 0.7127, 0.3513, 0.6012], ["Si", 0.2375, 0.741, 0.1371], ["O", 0.164, 0.4131, 0.8764], ["O", 0.7342, 0.8159, 0.747], ["O", 0.9815, 0.2497, 0.2258], ["Si", 0.2995, 0.3751, 0.8659], ["Sr", 0.5606, 0.3996, 0.0323], ["O", 0.4602, 0.8739, 0.5257], ["Si", 0.7422, 0.7254, 0.6483], ["O", 0.6658, 0.5292, 0.1553], ["N", 0.6334, 0.3819, 0.3292], ["Sr", 0.2232, 0.1875, 0.3416], ["O", 0.8719, 0.6394, 0.011], ["O", 0.4597, 0.6764, 0.6294], ["Sr", 0.9067, 0.3108, 0.4078], ["O", 0.6659, 0.4522, 0.8778], ["Sr", 0.8183, 0.4492, 0.0281], ["O", 0.3513, 0.2599, 0.5922], ["O", 0.7793, 0.175, 0.4918], ["O", 0.2468, 0.4663, 0.5717], ["Sr", 0.5394, 0.5608, 0.7839], ["Sr", 0.7754, 0.8061, 0.9964], ["Si", 0.0773, 0.0705, 0.5353], ["O", 0.9533, 0.4361, 0.8835], ["O", 0.4985, 0.6787, 0.4106], ["O", 0.7086, 0.5999, 0.6795], ["Sr", 0.8219, 0.4462, 0.7329], ["O", 0.5389, 0.2425, 0.1741], ["N", 0.8989, 0.9906, 0.9249], ["O", 0.2961, 0.2416, 0.8571], ["Sr", 0.4437, 0.9494, 0.9291]]}, "structure_after_r2scan": {"lattice_angstrom": [[11.852, 0.581, -0.194], [0.581, 12.282, -0.184], [-0.194, -0.184, 12.109]], "sites_fractional": [["Sr", 0.2732, 0.6678, 0.6719], ["O", 0.8761, 0.707, 0.589], ["N", 0.9673, 0.0053, 0.5314], ["Sr", 0.1345, 0.1046, 0.8623], ["Si", 0.9911, 0.9374, 0.9805], ["Sr", 0.6488, 0.5036, 0.5054], ["O", 0.0138, 0.2757, 0.7967], ["Sr", 0.4868, 0.1906, 0.7924], ["Si", 0.6139, 0.1467, 0.0791], ["O", 0.0069, 0.7591, 0.3718], ["Si", 0.0476, 0.362, 0.8929], ["N", 0.7952, 0.532, 0.3538], ["Sr", 0.2401, 0.4956, 0.1438], ["Si", 0.1416, 0.716, 0.364], ["Si", 0.5163, 0.7402, 0.5288], ["Si", 0.2168, 0.9872, 0.09], ["Sr", 0.3362, 0.2146, 0.0753], ["Sr", 0.9323, 0.9136, 0.7229], ["Si", 0.3498, 0.4078, 0.626], ["O", 0.0812, 0.0202, 0.0449], ["O", 0.1795, 0.7932, 0.2593], ["O", 0.0715, 0.1877, 0.4707], ["O", 0.5131, 0.1304, 0.9847], ["Sr", 0.3472, 0.8877, 0.3475], ["O", 0.4243, 0.4284, 0.2378], ["O", 0.2272, 0.7345, 0.4689], ["Si", 0.0515, 0.3357, 0.1429], ["O", 0.1366, 0.0891, 0.6599], ["O", 0.3556, 0.3963, 0.9879], ["N", 0.2469, 0.8473, 0.0436], ["N", 0.6637, 0.0313, 0.1466], ["O", 0.7429, 0.9744, 0.4812], ["O", 0.9589, 0.4061, 0.5566], ["O", 0.6561, 0.7515, 0.5561], ["Sr", 0.9816, 0.5621, 0.4626], ["O", 0.1543, 0.587, 0.3306], ["Sr", 0.0495, 0.9614, 0.301], ["N", 0.4657, 0.4182, 0.5464], ["O", 0.6976, 0.1391, 0.7148], ["Si", 0.5083, 0.3251, 0.2798], ["O", 0.2817, 0.052, 0.9994], ["Sr", 0.6123, 0.0891, 0.3427], ["N", 0.4445, 0.2476, 0.3709], ["Sr", 0.6223, 0.9549, 0.644], ["Sr", 0.3535, 0.5507, 0.4051], ["Sr", 0.8086, 0.2034, 0.8716], ["N", 0.3734, 0.4156, 0.7635], ["Sr", 0.0445, 0.6331, 0.9119], ["O", 0.1826, 0.3135, 0.1897], ["Si", 0.2036, 0.8149, 0.9008], ["O", 0.2715, 0.8847, 0.8155], ["O", 0.9412, 0.887, 0.0925], ["Si", 0.6887, 0.2175, 0.6104], ["O", 0.7369, 0.8158, 0.2134], ["O", 0.8582, 0.0819, 0.3401], ["Sr", 0.9438, 0.7007, 0.1691], ["N", 0.7123, 0.2252, 0.043], ["O", 0.5603, 0.196, 0.5576], ["O", 0.2325, 0.6872, 0.8628], ["O", 0.5393, 0.9079, 0.2743], ["N", 0.236, 0.0232, 0.2218], ["O", 0.3475, 0.6759, 0.1763], ["Si", 0.6299, 0.9041, 0.1726], ["O", 0.1372, 0.6672, 0.0883], ["O", 0.4698, 0.0111, 0.7523], ["O", 0.0135, 0.4648, 0.133], ["Sr", 0.122, 0.3017, 0.6302], ["O", 0.1928, 0.0, 0.4649], ["Si", 0.4583, 0.2847, 0.5035], ["Sr", 0.8642, 0.1067, 0.1327], ["Sr", 0.5466, 0.6934, 0.2008], ["Sr", 0.3132, 0.964, 0.6459], ["N", 0.0606, 0.8462, 0.8889], ["O", 0.0579, 0.2908, 0.0063], ["Si", 0.7049, 0.4692, 0.2747], ["Sr", 0.7922, 0.7905, 0.4056], ["O", 0.5781, 0.8408, 0.0621], ["Si", 0.8455, 0.0529, 0.4696], ["O", 0.6953, 0.3452, 0.6355], ["Si", 0.2314, 0.7448, 0.1343], ["O", 0.162, 0.4247, 0.8687], ["O", 0.7523, 0.8125, 0.7458], ["O", 0.9694, 0.265, 0.2084], ["Si", 0.2981, 0.3715, 0.8674], ["Sr", 0.5662, 0.387, 0.033], ["O", 0.4603, 0.8655, 0.5299], ["Si", 0.7583, 0.7124, 0.6541], ["O", 0.6588, 0.5171, 0.1572], ["N", 0.6381, 0.3682, 0.3257], ["Sr", 0.2298, 0.1867, 0.3425], ["O", 0.8618, 0.6693, 0.9959], ["O", 0.4699, 0.6644, 0.6215], ["Sr", 0.8939, 0.293, 0.3969], ["O", 0.685, 0.4254, 0.8844], ["Sr", 0.8179, 0.4922, 0.026], ["O", 0.3399, 0.2721, 0.5782], ["O", 0.7836, 0.1759, 0.5182], ["O", 0.2387, 0.4845, 0.5829], ["Sr", 0.5612, 0.5051, 0.7536], ["Sr", 0.7675, 0.8399, 0.9662], ["Si", 0.0888, 0.0689, 0.5332], ["O", 0.9526, 0.4627, 0.8879], ["O", 0.5111, 0.6759, 0.4088], ["O", 0.7252, 0.5938, 0.6863], ["Sr", 0.851, 0.4318, 0.7195], ["O", 0.5287, 0.2311, 0.1749], ["N", 0.893, 0.0169, 0.9076], ["O", 0.2868, 0.2403, 0.8542], ["Sr", 0.4409, 0.9423, 0.9344]]}, "run_times": ["r²SCAN and HSE06 on the channel's crystal in our DFT code (4 atoms): 11 s on 16 vCPUs (Intel Xeon).", "melt, quench and vibrations of the glass with PET-MAD, 6 runs (109 atoms): 2,587 to 2,991 s each on 4 vCPUs (AMD EPYC).", "r²SCAN relaxation of the glass in our DFT code, 6 runs (109 atoms): 108 to 742 s each on 16 vCPUs (AMD EPYC, Intel Xeon).", "levels of the glass in our DFT code, once with HSE06 and twice with dielectric-dependent PBE0, 6 runs (109 atoms): 178 to 311 s each on 16 vCPUs (AMD EPYC).", "melt and quench of the insulator on the channel with PET-MAD, 10 runs (290 atoms): 871 to 2,170 s each on 16 vCPUs (AMD EPYC, Intel Xeon).", "r²SCAN relaxation of the stack in our DFT code, 10 runs (380 atoms): 400 to 1,351 s each on 16 vCPUs (AMD EPYC, Intel Xeon)."]}